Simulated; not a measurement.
{"formula": "Ga2AlTe3", "space_group": "C2/m", "property": "infrared spectrum", "method": {"name": "r²SCAN+rVV10, from the harmonic vibrations at Γ and the Born charges, with the response to a field in r²SCAN", "program": "dft", "known_error": "In our tests of r²SCAN on 200 measured infrared and Raman lines of 41 crystals, half of the frequencies were within 1.6% and nine in ten within 7%, soft ones worst, but no intensity was compared with a measurement."}, "notes": ["By symmetry, the optical modes are 12Ag + 6Bg, seen in Raman spectra alone; and 5Au + 10Bu, seen in infrared spectra alone.", "Only a few kinds of bond are examined in naming a mode's motion, so it may also stretch others.", "The lines are at their harmonic, transverse frequencies. Stability away from Γ wasn't calculated. Intensities are areas, averaged over directions and for a mole of the formula as it's written. A relative one has the largest as 100, and is null where symmetry forbids the line. Brackets give the direction of the field that is absorbed. Only the main shares of the kinetic energy are given.", "The values leave out spin–orbit coupling.", "The remaining notes are on the crystal's structure and ground state.", "The gap in r²SCAN+rVV10 is typically 20 to 30% too narrow, by our tests."], "structure": {"cell": {"a": 17.776, "b": 4.091, "c": 10.638, "beta": 106.62}, "sites": [["Ga", "4i", 0.0625, 0, 0.0847], ["Ga", "4i", 0.3576, 0, 0.5861], ["Al", "4i", 0.2568, 0, 0.7044], ["Te", "4i", 0.0433, 0, 0.3246], ["Te", "4i", 0.342, 0, 0.3282], ["Te", "4i", 0.3471, 0, 0.9498]], "relaxed_in": "r²SCAN+rVV10", "starting_structure": "a calculated one, made by putting other elements into a structure from the Materials Project or the Crystallography Open Database and relaxing it with the learned potential PET-OMat"}, "values": {"infrared_active_lines": 15, "strongest_line_cm-1": 268, "its_intensity_km_per_mol": 226, "total_intensity_km_per_mol": 871, "highest_polar_longitudinal_frequency_cm-1": 382, "lines": [{"frequency_cm-1": 42, "symmetry": "Ag", "relative_intensity": null, "raman_active": true, "kinetic_energy": "Te 73%, Ga 22%"}, {"frequency_cm-1": 44, "symmetry": "Bg", "relative_intensity": null, "raman_active": true, "kinetic_energy": "Te 69%, Ga 27%"}, {"frequency_cm-1": 44, "symmetry": "Bu (⊥ b)", "relative_intensity": 0, "raman_active": false, "kinetic_energy": "Te 67%, Ga 28%"}, {"frequency_cm-1": 52, "symmetry": "Au (∥ b)", "relative_intensity": 0, "raman_active": false, "kinetic_energy": "Te 66%, Ga 33%"}, {"frequency_cm-1": 52, "symmetry": "Ag", "relative_intensity": null, "raman_active": true, "kinetic_energy": "Te 71%, Ga 29%"}, {"frequency_cm-1": 60, "symmetry": "Bg", "relative_intensity": null, "raman_active": true, "kinetic_energy": "Te 75%, Ga 16%"}, {"frequency_cm-1": 66, "symmetry": "Bg", "relative_intensity": null, "raman_active": true, "kinetic_energy": "Te 69%, Ga 28%"}, {"frequency_cm-1": 72, "symmetry": "Ag", "relative_intensity": null, "raman_active": true, "kinetic_energy": "Te 85%"}, {"frequency_cm-1": 72, "symmetry": "Au (∥ b)", "relative_intensity": 0, "raman_active": false, "kinetic_energy": "Te 77%"}, {"frequency_cm-1": 78, "symmetry": "Ag", "relative_intensity": null, "raman_active": true, "kinetic_energy": "Te 63%, Ga 31%"}, {"frequency_cm-1": 90, "symmetry": "Bu (⊥ b)", "relative_intensity": 0, "raman_active": false, "kinetic_energy": "Te 84%"}, {"frequency_cm-1": 94, "symmetry": "Bu (⊥ b)", "relative_intensity": 3, "raman_active": false, "kinetic_energy": "Te 63%, Ga 34%"}, {"frequency_cm-1": 110, "symmetry": "Ag", "relative_intensity": null, "raman_active": true, "kinetic_energy": "Te 96%"}, {"frequency_cm-1": 115, "symmetry": "Bu (⊥ b)", "relative_intensity": 2, "raman_active": false, "kinetic_energy": "Te 96%"}, {"frequency_cm-1": 117, "symmetry": "Ag", "relative_intensity": null, "raman_active": true, "kinetic_energy": "Te 97%"}, {"frequency_cm-1": 144, "symmetry": "Bu (⊥ b)", "relative_intensity": 49, "raman_active": false, "kinetic_energy": "Te 51%, Ga 49%", "motion": "stretches Ga–Te"}, {"frequency_cm-1": 159, "symmetry": "Bg", "relative_intensity": null, "raman_active": true, "kinetic_energy": "Ga 65%, Te 35%", "motion": "stretches Ga–Te"}, {"frequency_cm-1": 162, "symmetry": "Au (∥ b)", "relative_intensity": 3, "raman_active": false, "kinetic_energy": "Ga 63%, Te 37%", "motion": "stretches Ga–Te"}, {"frequency_cm-1": 165, "symmetry": "Bg", "relative_intensity": null, "raman_active": true, "kinetic_energy": "Ga 64%, Te 36%", "motion": "stretches Ga–Te"}, {"frequency_cm-1": 167, "symmetry": "Au (∥ b)", "relative_intensity": 77, "raman_active": false, "kinetic_energy": "Ga 65%, Te 35%", "motion": "stretches Ga–Te"}, {"frequency_cm-1": 167, "symmetry": "Ag", "relative_intensity": null, "raman_active": true, "kinetic_energy": "Ga 46%, Te 42%", "motion": "stretches Ga–Te"}, {"frequency_cm-1": 179, "symmetry": "Bu (⊥ b)", "relative_intensity": 0, "raman_active": false, "kinetic_energy": "Ga 58%, Te 34%", "motion": "stretches Ga–Te"}, {"frequency_cm-1": 182, "symmetry": "Ag", "relative_intensity": null, "raman_active": true, "kinetic_energy": "Ga 68%, Te 30%", "motion": "stretches Ga–Te"}, {"frequency_cm-1": 197, "symmetry": "Bu (⊥ b)", "relative_intensity": 40, "raman_active": false, "kinetic_energy": "Ga 72%, Te 25%", "motion": "stretches Ga–Te"}, {"frequency_cm-1": 208, "symmetry": "Ag", "relative_intensity": null, "raman_active": true, "kinetic_energy": "Ga 75%, Te 25%", "motion": "stretches Ga–Te"}, {"frequency_cm-1": 211, "symmetry": "Bu (⊥ b)", "relative_intensity": 16, "raman_active": false, "kinetic_energy": "Ga 70%, Te 29%", "motion": "stretches Ga–Te"}, {"frequency_cm-1": 268, "symmetry": "Au (∥ b)", "relative_intensity": 100, "raman_active": false, "kinetic_energy": "Al 84%, Te 16%", "motion": "stretches Al–Te"}, {"frequency_cm-1": 269, "symmetry": "Bg", "relative_intensity": null, "raman_active": true, "kinetic_energy": "Al 84%, Te 16%", "motion": "stretches Al–Te"}, {"frequency_cm-1": 269, "symmetry": "Ag", "relative_intensity": null, "raman_active": true, "kinetic_energy": "Ga 97%"}, {"frequency_cm-1": 306, "symmetry": "Bu (⊥ b)", "relative_intensity": 63, "raman_active": false, "kinetic_energy": "Al 82%", "motion": "stretches Al–Te"}, {"frequency_cm-1": 314, "symmetry": "Ag", "relative_intensity": null, "raman_active": true, "kinetic_energy": "Al 83%", "motion": "stretches Al–Te"}, {"frequency_cm-1": 378, "symmetry": "Ag", "relative_intensity": null, "raman_active": true, "kinetic_energy": "Al 77%, Ga 19%", "motion": "stretches Al–Te"}, {"frequency_cm-1": 379, "symmetry": "Bu (⊥ b)", "relative_intensity": 31, "raman_active": false, "kinetic_energy": "Al 84%", "motion": "stretches Al–Te"}]}, "ground_state": {"method": "r²SCAN+rVV10", "program": "dft", "energy_above_hull_meV_per_atom": 0, "magnetic_order": "none"}, "notes_on_the_results": {"notes": ["The Born charges, as means over directions and each element's atoms, are 1.61 for Ga, 1.77 for Al and −1.66 for Te. A line's dipole needn't follow from the mean Born charges, since their principal values run from 0.41 to 2.13 for Ga, from 0.76 to 2.32 for Al and from −2.32 to −0.62 for Te."]}, "run_times": {"this_property": ["r²SCAN+rVV10 finite-difference Γ-point phonons with their ground state (12 atoms, 60 k-points): 2.0 min on 16 vCPUs (AMD EPYC).", "r²SCAN DFPT permittivity and Born charges with their ground state (12 atoms, 60 k-points, further k-points of its own for the field's response): 7.9 min on 4 vCPUs (Intel Xeon Platinum 8124M).", "Together these used 64 vCPU-minutes."]}}